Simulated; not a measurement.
{"material": "GaN with Fe on 25% of the cation sites, stress-free", "series": ["GaN with 12 X on cation sites, in a cell of 48 formula units, stress-free: the element X changes", "GaN with n Fe on cation sites, in a cell of 48 formula units, stress-free: the number n changes"], "method": "Plane-wave PAW DFT in our DFT code, with static nuclei, in a neutral periodic cell of 48 formula units, Ga36Fe12N48. Structures were searched with the learned potential PET-MAD, which also proposed the steps, and relaxed on r²SCAN+rVV10's forces at the k-point (¼, ¼, ¼). Values in r²SCAN, PBEsol and LDA are each relaxed again in that functional, on its own lattice, and HSE06's are single points on the r²SCAN+rVV10 structures. Energies, gaps and charges are taken on four k-points that include Γ, after a search for lower electronic states, which also tries spin in the main method, and in the others if the gap is narrow. A gap is between the last filled and the first empty level there, a defect's included. The smooth cutoff is centred at 570 eV, or 510 eV in HSE06. The cell's size and c/a are free, and it keeps its hexagonal or cubic shape. The cations are in one fixed quasi-random arrangement. The moments of Fe start high and parallel, and there is no Hubbard U. The search for lower states seldom changes that order, though opposed moments can lie lower, and by unlike amounts in different structures. Coordinations are Hoppe's effective ones, with their weighted bond lengths. The layered structure is the wurtzite's own cell, relaxed with each column's mean buckling held at zero, so it needn't be a minimum. Rock salt and zinc blende have a quasi-random arrangement of their own. Two cells' levels are lined up by the mean electrostatic potential at their N atoms. There is no vibrational, surface or interface energy.", "known_errors": ["The checks against measurements give mean differences, for r²SCAN+rVV10 unless another method is named. Our marks were set beforehand. A value's is in brackets, and changes between compositions or stresses have to be within 50% of their size, with 80% going the right way.", "The lattice constant a, against AlScN and GaScN films: 0.8% off on 13 values (mark 1%); the changes are 31% off; 9 of 9 go the right way. This met our marks.", "The ratio c/a, against AlScN, AlBN, GaScN and ZnMgO films: 0.9% off on 20 values (mark 1.5%); the changes are 33% off; 12 of 12 go the right way. This met our marks.", "The HSE06 gap, against AlScN, AlBN, AlYN and ZnMgO films: 12% off on 13 values (mark 10%); the changes are 39% off; 7 of 8 go the right way. This missed our marks.", "The dopant's share past which rock salt is lower than wurtzite, against where it first appears in films: 33% off on 4 values (mark 25%). This missed our marks. It's 49% against 35 to 40% in AlScN, 37% against 58% in ZnMgO, and 19% against 30% in AlCrN.", "Other dopants weren't checked, nor the effects of vacancies or strain.", "VASP's r²SCAN+rVV10 differs by 1% on 7 energies (of 339 meV per formula unit on average).", "In undoped crystals, on 33 energies (of 350 meV per formula unit on average), the differences from the RPA are 3% for r²SCAN+rVV10, 5% for r²SCAN, 9% for PBEsol, 6% for LDA and 4% for HSE06.", "A doped cell's stress-free phases are searched twice, the second time harder. So a lower form may remain.", "Another quasi-random arrangement of the dopants changed 36 energies between phases by 5% on average, and 27 meV per formula unit at most."], "doubts": ["Some of these results are doubtful; see the notes after them."], "lowest_of_these": {"r²SCAN+rVV10": "wurtzite", "r²SCAN": "wurtzite", "HSE06": "wurtzite"}, "phases": {"wurtzite": {"search": "PET-MAD relaxed 51 starts, of which 51 kept this phase, and r²SCAN+rVV10 refined 2.", "r²SCAN+rVV10": {"a_A": 3.194, "c_A": 5.184, "c_over_a": 1.623, "mean_u": 0.3775, "least_and_most_buckling_of_a_column_A": [0.61, 0.65], "volume_per_cation_site_A3": 22.89, "by_element": {"Ga": {"coordination": 4.0, "bond_A": 1.945, "bader_charge_e": 1.67}, "Fe": {"coordination": 4.0, "bond_A": 1.971, "bader_charge_e": 1.55}, "N": {"coordination": 4.0, "bond_A": 1.951, "bader_charge_e": -1.64}}, "moment_muB": 60.0}, "r²SCAN": {"a_A": 3.201, "c_A": 5.194}, "gap_eV": {"r²SCAN+rVV10": 0.43, "r²SCAN": 0.46, "HSE06": 1.82}}, "layered hexagonal (held flat)": {"r²SCAN+rVV10": {"a_A": 3.337, "c_A": 4.61, "c_over_a": 1.382, "mean_u": 0.5, "least_and_most_buckling_of_a_column_A": [0.0, 0.0], "volume_per_cation_site_A3": 22.23, "by_element": {"Ga": {"coordination": 3.7, "bond_A": 1.956, "bader_charge_e": 1.71}, "Fe": {"coordination": 3.9, "bond_A": 2.0, "bader_charge_e": 1.56}, "N": {"coordination": 3.8, "bond_A": 1.967, "bader_charge_e": -1.67}}, "moment_muB": 60.0}, "r²SCAN": {"a_A": 3.339, "c_A": 4.644}, "gap_eV": {"r²SCAN+rVV10": 0.16, "r²SCAN": 0.22, "HSE06": 1.39}, "last_filled_and_first_empty_levels'_shifts_from_the_wurtzite_phase_eV": {"HSE06": [0.28, -0.15]}}, "rock salt": {"search": "PET-MAD relaxed 51 starts, of which 51 kept this phase, and r²SCAN+rVV10 refined 2.", "r²SCAN+rVV10": {"a_A": 4.22, "volume_per_cation_site_A3": 18.79, "by_element": {"Ga": {"coordination": 6.0, "bond_A": 2.103, "bader_charge_e": 1.75}, "Fe": {"coordination": 6.0, "bond_A": 2.129, "bader_charge_e": 1.55}, "N": {"coordination": 6.0, "bond_A": 2.109}}, "moment_muB": 54.0}, "r²SCAN": {"a_A": 4.229}, "gap_eV": {"r²SCAN+rVV10": 0.0, "r²SCAN": 0.0, "HSE06": 0.81}, "last_filled_and_first_empty_levels'_shifts_from_the_wurtzite_phase_eV": {"HSE06": [0.36, -0.65]}}, "zinc blende": {"search": "PET-MAD relaxed 51 starts, of which 51 kept this phase, and r²SCAN+rVV10 refined 2.", "r²SCAN+rVV10": {"a_A": 4.506, "volume_per_cation_site_A3": 22.88, "by_element": {"Ga": {"coordination": 4.0, "bond_A": 1.945, "bader_charge_e": 1.65}, "Fe": {"coordination": 4.0, "bond_A": 1.969, "bader_charge_e": 1.54}, "N": {"coordination": 4.0, "bond_A": 1.951, "bader_charge_e": -1.62}}, "moment_muB": 60.0}, "r²SCAN": {"a_A": 4.516}, "gap_eV": {"r²SCAN+rVV10": 0.34, "r²SCAN": 0.37, "HSE06": 1.61}, "last_filled_and_first_empty_levels'_shifts_from_the_wurtzite_phase_eV": {"HSE06": [0.04, -0.17]}}}, "r²SCAN+rVV10_structure_of_the_wurtzite_phase": {"cell_A": [[9.581, 0.0, 0.0], [0.0, 11.063, 0.0], [0.0, 0.0, 10.367]], "fractional_positions": {"Ga": "0.9990 0.0011 0.0007; 0.1651 0.2506 0.0007; 0.9997 0.1664 0.2507; 0.1654 0.4160 0.2499; 0.9992 0.0004 0.5007; 0.1653 0.2502 0.5000; 0.9992 0.1665 0.7508; 0.1653 0.4164 0.7508; 0.9996 0.5000 0.0002; 0.9998 0.6668 0.2512; 0.1656 0.9169 0.2502; 0.9999 0.5002 0.5012; 0.1659 0.7506 0.4999; 0.9991 0.6662 0.7501; 0.1650 0.9172 0.7501; 0.3324 0.1673 0.2494; 0.5006 0.4158 0.2494; 0.5012 0.2494 0.4990; 0.3328 0.4991 0.9996; 0.5011 0.7492 0.9998; 0.5000 0.9172 0.2502; 0.5006 0.7506 0.5000; 0.5007 0.9165 0.7497; 0.8337 0.2507 0.0004; 0.6673 0.1666 0.2506; 0.6674 0.9999 0.5002; 0.8337 0.2499 0.5006; 0.6683 0.1659 0.7495; 0.8336 0.4163 0.7504; 0.6674 0.5006 0.9997; 0.8339 0.7503 0.0006; 0.8339 0.9168 0.2509; 0.6675 0.5001 0.5004; 0.8338 0.7503 0.5009; 0.6676 0.6670 0.7505; 0.8336 0.9165 0.7505", "Fe": "0.1657 0.7494 0.9991; 0.3334 0.9990 0.0003; 0.5009 0.2499 0.9996; 0.3332 0.0003 0.4986; 0.3323 0.1672 0.7478; 0.5010 0.4166 0.7489; 0.3338 0.6654 0.2482; 0.3334 0.4991 0.4970; 0.3329 0.6682 0.7484; 0.6673 0.9997 0.0011; 0.8342 0.4165 0.2508; 0.6677 0.6669 0.2510", "N": "0.9997 0.0006 0.1889; 0.1654 0.2498 0.1891; 0.9994 0.1663 0.4387; 0.1641 0.4160 0.4377; 0.9990 0.0008 0.6887; 0.1637 0.2505 0.6879; 0.9991 0.1674 0.9389; 0.1654 0.4168 0.9393; 0.0012 0.5012 0.1882; 0.1642 0.7513 0.1902; 0.9995 0.6662 0.4395; 0.1641 0.9168 0.4386; 0.9994 0.5000 0.6892; 0.1637 0.7511 0.6884; 0.9979 0.6652 0.9380; 0.1629 0.9179 0.9375; 0.3327 0.0003 0.1902; 0.5004 0.2487 0.1899; 0.3327 0.1689 0.4383; 0.5027 0.4159 0.4380; 0.3330 0.9971 0.6896; 0.5031 0.2481 0.6866; 0.3295 0.1689 0.9394; 0.5007 0.4192 0.9396; 0.3329 0.4971 0.1888; 0.5006 0.7528 0.1872; 0.3334 0.6695 0.4397; 0.5021 0.9165 0.4384; 0.3294 0.4980 0.6886; 0.5024 0.7504 0.6882; 0.3352 0.6653 0.9401; 0.5005 0.9141 0.9370; 0.6672 0.0002 0.1903; 0.8335 0.2486 0.1885; 0.6678 0.1662 0.4389; 0.8337 0.4164 0.4403; 0.6675 0.9996 0.6885; 0.8338 0.2501 0.6887; 0.6697 0.1676 0.9369; 0.8335 0.4168 0.9387; 0.6648 0.4990 0.1873; 0.8351 0.7511 0.1887; 0.6673 0.6666 0.4402; 0.8336 0.9164 0.4391; 0.6689 0.5011 0.6887; 0.8336 0.7505 0.6890; 0.6681 0.6669 0.9386; 0.8348 0.9159 0.9385"}}, "notes_on_the_results": {"doubts": ["The search for electronic states lowered the wurtzite phase by 1.09 eV a cell in LDA. The lower energy is used, but the atoms weren't relaxed again in that state.", "In the wurtzite phase our DFT code warned of changed_order and lower_energy_magnetic_state.", "In LDA, the layered phase didn't settle, so it has no value there.", "In the layered phase our DFT code warned of lower_energy_magnetic_state.", "The cell's net moment differs between the layered phase and the wurtzite phase, at 46 against 49 μB in PBEsol, so the energy between them includes a change of spins.", "The cell's net moment differs between the rock salt phase and the wurtzite phase, at 54 against 60 μB in r²SCAN+rVV10, 54 against 60 μB in r²SCAN, 32 against 49 μB in PBEsol and 22 against 0 μB in LDA, so the energy between them includes a change of spins.", "In LDA the rock salt phase and the wurtzite phase ended in unlike magnetic orders, so the energy between them can be far from that within either order.", "In r²SCAN+rVV10 the rock salt phase has almost no gap, for which these k-points are few.", "In PBEsol and LDA, the zinc blende phase didn't settle, so it has no value there."]}, "run_times": ["one phase's search with PET-MAD, and its r²SCAN+rVV10 relaxations in our DFT code, 6 runs (96 atoms): 177 to 574 s each on 8 vCPUs (AMD EPYC 9755, Intel Xeon).", "one route's r²SCAN+rVV10 relaxations and elastic bands in our DFT code, with starts and steps from PET-MAD (96 atoms): 1,883 s on 8 vCPUs (AMD EPYC 9755).", "r²SCAN+rVV10 single points in our DFT code, with a search for lower electronic states and Bader charges (96 atoms): 2,262 s on 8 vCPUs (AMD EPYC 9755).", "the phases, bands and saddle relaxed again in r²SCAN, in our DFT code, with steps from PET-MAD (96 atoms): 1,272 s on 8 vCPUs (AMD EPYC 9755).", "r²SCAN single points in our DFT code, with a search for lower electronic states (96 atoms): 2,146 s on 8 vCPUs (AMD EPYC 9755).", "the phases, bands and saddle relaxed again in PBEsol, in our DFT code, with steps from PET-MAD (96 atoms): 20,406 s on 8 vCPUs (Intel Xeon).", "PBEsol single points in our DFT code, with a search for lower electronic states (96 atoms): 3,966 s on 8 vCPUs (AMD EPYC 9755).", "the phases, bands and saddle relaxed again in LDA, in our DFT code, with steps from PET-MAD (96 atoms): 18,518 s on 8 vCPUs (AMD EPYC 9755).", "LDA single points in our DFT code, with a search for lower electronic states (96 atoms): 3,669 s on 8 vCPUs (AMD EPYC 9755).", "HSE06 single points in our DFT code, with a search for lower electronic states (96 atoms): 141 s on one H100."]}